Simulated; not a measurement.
{"formula": "Sr2CrPuO6", "space_group": "P-1", "property": "effective masses", "method": {"name": "r²SCAN+U without spin–orbit coupling or phonons, as the bare bands' conductivity masses, averaged over each edge's carriers at 300 K", "program": "The DFT code and BoltzTraP2 26.3.1"}, "notes": ["A carrier's mass is the harmonic mean over directions.", "The distance to the next band is the least at one k-point, among the states within 0.1 eV of the edge.", "The moments are held in their order, which a real crystal may have lost at 300 K. Another order, even of nearly the same energy, can halve or double a heavy mass.", "Values are capped at 50 mₑ. A heavier mass is only rough, and the interpolation's noise can make it far too light.", "These masses can depend strongly on the U, and with the same U two codes differed by a quarter in one of our tests. Real carriers in such a crystal may hop as small polarons, which are left out.", "In reality an actinide's 5f bands are much changed by spin–orbit coupling and by correlation, which are left out, so the figures for any edge that is made of them are only a rough guide.", "The remaining notes are on the crystal's structure and ground state.", "A partly filled 5f shell has several states in r²SCAN, and a calculation can end in one that is up to 0.1 eV per atom above the lowest, with another gap and another ranking of the magnetic orders. An order of the 5f electrons can distort a crystal far more here than it really does: in our tests it strained a cubic one by 3.5%.", "r²SCAN puts the filled 5f levels of plutonium too high and the empty ones too low, so the real gap may be much wider than r²SCAN's, as it was by 1.5 to 2 eV in our tests of three dioxides.", "r²SCAN+U can choose the wrong magnetic order, or give one to a crystal that really has none."], "caution": "Some of these results are doubtful; see the notes after them.", "values": {"electron_mass_mₑ": 16, "electron_masses_by_direction_mₑ": {"along [1−10]": 9.6, "along [110]": 11, "normal to the ab plane": "over 50"}, "electron_density_of_states_mass_mₑ": 12, "effective_density_of_conduction_states_at_300_K_per_cm3": 1e+21, "distance_to_the_next_conduction_band_of_its_spin_eV": 0.3, "hole_mass_mₑ": 7.8, "hole_masses_by_direction_mₑ": {"at 16° from [110]": 5.2, "at 17° from [1−10]": 5.7, "normal to the ab plane": "over 50"}, "hole_density_of_states_mass_mₑ": 10, "effective_density_of_valence_states_at_300_K_per_cm3": 7.9e+20, "distance_to_the_next_valence_band_of_its_spin_eV": 0.0}, "structure": {"cell": {"a": 5.673, "b": 5.687, "c": 5.739, "alpha": 119.19, "beta": 119.56, "gamma": 90.1}, "sites": [["Sr", "2i", 0.2474, 0.7579, 0.5021], ["Cr", "1a", 0, 0, 0], ["Pu", "1e", 0.5, 0.5, 0], ["O", "2i", 0.211, 0.311, 0.0372], ["O", "2i", 0.2178, 0.2171, 0.4808], ["O", "2i", 0.294, 0.8089, 0.0015]], "relaxed_in": "r²SCAN+U (U = 1 eV on Cr)", "starting_structure": "a calculated one from the Alexandria database"}, "ground_state": {"method": "r²SCAN+U", "program": "dft", "energy_above_hull_meV_per_atom": 5, "magnetic_order": "antiferromagnetic"}, "notes_on_the_results": {"notes": ["Electrons: 9.61 mₑ along [1−10], 11.4 along [110] and 1900 normal to the ab plane, with a harmonic mean of 15.6. Their density-of-states mass, with all bands and valleys, is 11.7 mₑ. At the edge's own wavevector, the next band of its spin lies 0.59 eV higher. Among the states within 0.1 eV of the edge, that vertical distance falls to about 0.30 eV.", "Holes: 5.19 mₑ at 16° from [110], 5.65 at 17° from [1−10] and 61 normal to the ab plane, with a harmonic mean of 7.77. Their density-of-states mass, with all bands and valleys, is 9.97 mₑ. At the edge's own wavevector, the next band of its spin lies 0.10 eV lower. Among the states within 0.1 eV of the edge, that vertical distance falls to zero.", "The gap of these bands, 1.17 eV, is well under HSE06's, 2.52, so their edges may be other states than the real ones, or have other shapes.", "The magnetic cell is twice as large as the crystal's primitive cell. That folds the bands, so the next band can be the same one, brought from another wavevector.", "The remaining notes are on the crystal's structure and ground state.", "The crystal's relaxation began in space group C2/m with 10 atoms in the primitive cell, and didn't keep that symmetry.", "The ground state's moments on plutonium are the spins alone, without the orbital moments that spin–orbit coupling brings. The real moments on plutonium, and their order, may be quite different, or they may vanish."], "on_the_method": {"known_error": "We have no test on magnets or on bands as narrow as its electrons' and holes', whose masses depend strongly on the functional and the U, and whose real carriers often hop as small polarons."}}, "run_times": {"this_property": ["r²SCAN+U single point with band energies, 6 runs (20 atoms, 192 k-points, spin-polarised): from 2.6 min (bands at 294 k-points) to 5.1 min (bands at 320 k-points) on 16 vCPUs, summing to 23 min.", "BoltzTraP2, band interpolation and Boltzmann transport (20 atoms, 14 bands, 633 irreducible k-points): 10 s on 4 vCPUs (AMD EPYC).", "Together these used 6.1 vCPU-hours."]}}